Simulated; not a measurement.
{"formula": "YMoO4", "space_group": "C2/c", "property": "altermagnetism and spin splitting", "method": {"name": "r²SCAN+U (U = 2.7 eV on Mo)", "program": "dft", "known_error": "Its classing of a given order agreed with a second analysis for all 137 antiferromagnets in our tests, so it is as sure as the calculated order and structure."}, "notes": ["These values belong to the calculated collinear order, which may well not be the real one, and another order would have others.", "The remaining notes are on the crystal's structure and ground state.", "The gap in r²SCAN+U may be too narrow, but a U on Mo or W can also open a gap in a crystal that is really a metal.", "r²SCAN+U can choose the wrong magnetic order, or give one to a crystal that really has none.", "A U can give moments to a compound with one d electron that really has none, as it does the metal SrVO₃, and VO₂, whose ions really pair."], "caution": "The crystal's structure or ground state is in some doubt; see the notes after the results.", "values": {"is_altermagnet": false, "largest_spin_moment_within_a_sphere_μB": 0.49}, "structure": {"cell": {"a": 6.959, "b": 10.999, "c": 5.062, "beta": 131}, "sites": [["Y", "4e", 0, 0.1317, 0.25], ["Mo", "4e", 0, 0.6005, 0.25], ["O", "8f", 0.1472, 0.2936, 0.6431], ["O", "8f", 0.2421, 0.4663, 0.2065]], "relaxed_in": "r²SCAN+U (U = 2.7 eV on Mo)", "starting_structure": "a calculated one from the Alexandria database"}, "ground_state": {"method": "r²SCAN+U", "program": "dft", "energy_above_hull_meV_per_atom": 0, "magnetic_order": "antiferromagnetic"}, "notes_on_the_results": {"notes": ["In the calculated order, spins are opposed in half of the Mo–Mo pairs at 3.36 Å and in none at 4.22 Å. The real crystal's pattern can be another.", "It isn't an altermagnet, since a translation takes one spin's atoms to the other's, which makes the two spins' bands the same at every k-point. None of the orders that were searched is one.", "The remaining notes are on the crystal's structure and ground state.", "A U works against bonds between atoms of Mo or W, and favours moments in their place: in our tests with r²SCAN, it removed the pairs of MoO₂'s measured structure, and took the real La₂Mo₂O₇ from 9 to 67 meV per atom above the hull. Here such atoms have moments and lie near enough to bond, so those moments, the structure and any gap may be false, and the crystal may seem more stable than it is."]}}